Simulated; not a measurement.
{"formula": "K2HgS2", "space_group": "Pbcm", "property": "band gap", "method": {"name": "HSE06, without phonons or spin–orbit coupling, but for the values that name the coupling", "program": "dft", "known_error": "In our tests on 150 semiconductors to which it gave 1 to 4 eV, HSE06 missed the measured gap by 0.3 eV on average, and was up to about 1 eV too narrow in ionic ones."}, "notes": ["The change that spin–orbit coupling makes to the gap is from HSE06 made self-consistent with it."], "structure": {"cell": {"a": 10.752, "b": 8.008, "c": 6.903}, "sites": [["K", "4c", 0.1062, 0.25, 0], ["K", "4d", 0.3869, 0.0466, 0.25], ["Hg", "4d", 0.2134, 0.6626, 0.25], ["S", "4d", 0.1065, 0.9153, 0.25], ["S", "4d", 0.3364, 0.4237, 0.25]], "relaxed_in": "r²SCAN+rVV10", "starting_structure": "a calculated one from the Materials Project"}, "values": {"band_gap_eV": 3.2, "gap_type": "direct", "valence_top_at": "Γ", "conduction_bottom_at": "Γ", "least_direct_gap_eV": 3.2, "band_gap_with_spin_orbit_eV": 3.21, "least_direct_gap_with_spin_orbit_eV": 3.21}, "ground_state": {"method": "r²SCAN+rVV10", "program": "dft", "energy_above_hull_meV_per_atom": 0, "band_gap_eV": 2.48, "band_gap_with_spin_orbit_eV": 2.49, "magnetic_order": "none"}, "run_times": {"this_property": ["HSE06 single point with band energies (20 atoms, 24 k-points, bands at 4 k-points): 37 s on 32 vCPUs (AMD EPYC).", "HSE06 single point (20 atoms, 8 k-points): 17 s on 16 vCPUs (AMD EPYC).", "HSE06+SOC single point (20 atoms, 8 k-points): 1.7 min on 16 vCPUs (AMD EPYC).", "Together these used 51 vCPU-minutes."]}}